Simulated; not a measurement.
{"formula": "CrPd9Sn2", "space_group": "P4/mmm", "property": "electric field gradients and quadrupole couplings", "method": {"name": "r²SCAN", "program": "our DFT code", "known_error": "In our tests on 74 crystals, none a known magnet or with a U, 83 quadrupole couplings lay typically 10% from the measured ones, but small ones can be far off, and in four salts with nearly degenerate d orbitals Fe's Mössbauer splittings were mostly 1.6 to 3 times too large."}, "notes": ["The gradients are for atoms at rest. Vzz is the tensor's principal value of largest size. A coupling is the size of eQVzz/h, for the isotope's tabulated quadrupole moment Q (Stone, IAEA, INDC(NDS)-0833, 2021). A site's number counts its element's sites in the structure's order.", "Spin–orbit coupling is left out, which can move the gradients at and beside Sn. In our tests it moved some heavy elements' by next to nothing, and Bi's in Bi₂Se₃ by over half.", "The gradients are those of the magnetic state, whose order, uneven filling of the orbitals or slight distortion can give a site a gradient or an asymmetry that the structure's symmetry forbids. Where it makes a site's atoms differ, the largest is given. An NQR line leaves out the hyperfine field of that order, which would split it.", "The remaining notes are on the crystal's structure and ground state.", "r²SCAN puts the magnetic metals Cr, Fe and Co too low in energy beside many of their compounds, so one that has been made can seem unstable, most of all where that element is among its competing phases.", "r²SCAN can give a metal moments that are too large, or that the real one lacks, and can choose the wrong order."], "caution": "Some of these results are doubtful; see the notes after them.", "structure": {"cell": {"a": 3.982, "c": 11.818}, "sites": [["Cr", "1a", 0, 0, 0], ["Pd", "1c", 0.5, 0.5, 0], ["Pd", "2e", 0, 0.5, 0.5], ["Pd", "2h", 0.5, 0.5, 0.3307], ["Pd", "4i", 0, 0.5, 0.1614], ["Sn", "2g", 0, 0, 0.3296]], "relaxed_in": "r²SCAN", "starting_structure": "a calculated one from the Alexandria database"}, "values": {"sites": {"Cr": {"Vzz_1e21_V_per_m2": 0.5, "asymmetry": 0.0, "Vzz_axis": "along c", "isotope": "53Cr", "quadrupole_coupling_size_MHz": 1.82, "highest_NQR_line_MHz": 0.912}, "Pd1": {"Vzz_1e21_V_per_m2": -4.53, "asymmetry": 0.0, "isotope": "105Pd", "quadrupole_coupling_size_MHz": 72.3, "highest_NQR_line_MHz": 21.7}, "Pd2": {"Vzz_1e21_V_per_m2": -8.99, "asymmetry": 0.07, "isotope": "105Pd", "quadrupole_coupling_size_MHz": 143, "highest_NQR_line_MHz": 43.0}, "Pd3": {"Vzz_1e21_V_per_m2": -7.37, "asymmetry": 0.0, "isotope": "105Pd", "quadrupole_coupling_size_MHz": 118, "highest_NQR_line_MHz": 35.3}, "Pd4": {"Vzz_1e21_V_per_m2": -6.21, "asymmetry": 0.0, "isotope": "105Pd", "quadrupole_coupling_size_MHz": 99.1, "highest_NQR_line_MHz": 29.7}, "Sn": {"Vzz_1e21_V_per_m2": -0.38, "asymmetry": 0.0}}}, "ground_state": {"method": "r²SCAN", "program": "our DFT code", "energy_above_hull_meV_per_atom": 20, "magnetic_order": "antiferromagnetic"}, "notes_on_the_results": {"notes": ["By Löwdin's projections, Cr's d orbitals hold 4.82 electrons, and dxy + dx²−y² − (dxz + dyz)/2 − dz² is +0.03, with z along the axis of Vzz. These counts move charge from anions to cations, so they compare only between sites with like neighbours, and to about 0.03 electron. A positive imbalance makes Vzz more positive, but uneven p orbitals, which aren't counted, often outweigh it.", "The gradient at Pd1, Pd2, Pd3 and Pd4 is what is left of large parts that cancel. In our repeats of gradients over 0.3 × 10²¹ V/m² that passed our other checks, our DFT code's and VASP's sizes differed by over a quarter at 3 of 36 sites of Pd and 12 of 55 of Pt.", "At Pd1, Pd2, Pd3, Pd4 and Sn, a coarser mesh of k-points may change the gradient by up to a quarter, or by 0.04 × 10²¹ V/m² where it is small."]}, "run_times": {"this_property": ["Our DFT code, r²SCAN single point with electric field gradients, 2 runs (24 atoms, spin-polarised): 80 s (294 k-points) and 88 s (512 k-points) on 16 vCPUs (AMD EPYC).", "Our DFT code, r²SCAN single point (24 atoms, 294 k-points, spin-polarised): 85 s on 16 vCPUs (AMD EPYC).", "Together these used 67 vCPU-minutes."]}}